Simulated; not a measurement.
{"formula": "Cs2Mg3NpF12", "space_group": "R-3m", "property": "electric field gradients and quadrupole couplings", "method": {"name": "r²SCAN+U (U = 1 eV on Np)", "program": "dft", "known_error": "In our tests on 74 crystals, none a known magnet or with a U, 83 quadrupole couplings lay typically 10% from the measured ones, but small ones can be far off, and in four salts with nearly degenerate d orbitals Fe's Mössbauer splittings were mostly 1.6 to 3 times too large."}, "notes": ["The gradients are for atoms at rest. Vzz is the tensor's principal value of largest size. A coupling is the size of eQVzz/h, for the isotope's tabulated quadrupole moment Q (Stone, IAEA, INDC(NDS)-0833, 2021). A site's number counts its element's sites in the structure's order.", "Spin–orbit coupling is left out, which can move the gradients at and beside Np. In our tests it moved some heavy elements' by next to nothing, and Bi's in Bi₂Se₃ by over half.", "The gradients are those of the magnetic state, whose order, uneven filling of the orbitals or slight distortion can give a site a gradient or an asymmetry that the structure's symmetry forbids. Where it makes a site's atoms differ, the largest is given. An NQR line leaves out the hyperfine field of that order, which would split it.", "The remaining notes are on the crystal's structure and ground state.", "The ground state's moments on neptunium are the spins alone, without the orbital moments that spin–orbit coupling brings. The real moments on neptunium, and their order, may be quite different, or they may vanish.", "With spin–orbit coupling a gap in r²SCAN+U is usually too narrow, so it needn't be nearer the real one than the gap without.", "r²SCAN+U can choose the wrong magnetic order, or give one to a crystal that really has none."], "caution": "The crystal's structure or ground state is in some doubt; see the notes after the results.", "structure": {"cell": {"a": 7.426, "c": 18.59}, "sites": [["Cs", "6c", 0, 0, 0.3985], ["Mg", "9d", 0.5, 0, 0.5], ["Np", "3a", 0, 0, 0], ["F", "18h", 0.126, 0.874, 0.1691], ["F", "18h", 0.1491, 0.8509, 0.9437]], "relaxed_in": "r²SCAN+U (U = 1 eV on Np)", "starting_structure": "a calculated one from the Alexandria database"}, "values": {"sites": {"Cs": {"Vzz_1e21_V_per_m2": -0.123, "asymmetry": 0.0, "isotope": "133Cs", "quadrupole_coupling_size_MHz": 0.01, "highest_NQR_line_MHz": 0.002}, "Mg": {"Vzz_1e21_V_per_m2": 2.35, "asymmetry": 0.15, "Vzz_axis": "along c (towards a neighbouring F)", "isotope": "25Mg", "quadrupole_coupling_size_MHz": 11.3, "highest_NQR_line_MHz": 3.38}, "Np": {"Vzz_1e21_V_per_m2": null}, "F1": {"Vzz_1e21_V_per_m2": 3.18, "asymmetry": 0.36}, "F2": {"Vzz_1e21_V_per_m2": 3.85, "asymmetry": 0.47}}}, "ground_state": {"method": "r²SCAN+U", "program": "dft", "energy_above_hull_meV_per_atom": 29, "magnetic_order": "ferromagnetic", "kind_of_order_is_decided_in_this_method": false}, "notes_on_the_results": {"notes": ["In 10²¹ V/m², Vzz comes out as +58.3 (asymmetry 0.00) at Np. That isn't given as a value, since the f shell may be partly filled, and this calculation can't be relied on for which of its orbitals are filled.", "Among the atoms of Mg, Vzz lies along 3 different directions.", "The remaining notes are on the crystal's structure and ground state.", "The magnetic order is undecided, since the lowest states are too close to rank with confidence. The spins lie 7.4 Å or more apart and hardly couple, so they would be paramagnetic at all but the lowest temperatures.", "The electrons with a U may settle in several states, and this is the lowest that a search found in this cell."]}, "run_times": {"this_property": ["r²SCAN+U single point with electric field gradients (18 atoms, 128 k-points, spin-polarised): 8 s on 16 vCPUs (AMD EPYC)."]}}